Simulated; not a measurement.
{"formula": "ScCrIr4Ga2", "space_group": "P4/mmm", "property": "altermagnetism and spin splitting", "method": {"name": "r²SCAN", "program": "dft", "known_error": "Its classing of a given order agreed with a second analysis for all 137 antiferromagnets in our tests, so it is as sure as the calculated order and structure."}, "notes": ["In the calculated order, spins are opposed in all of the Cr–Cr pairs at 4.18 Å and in none at 5.91 Å. The real crystal's pattern can be another.", "The values leave out spin–orbit coupling.", "The remaining notes are on the crystal's structure and ground state.", "r²SCAN can give a metal moments that are too large, or that the real one lacks, and can choose the wrong order."], "values": {"is_altermagnet": false, "largest_spin_moment_within_a_sphere_μB": 2.43}, "structure": {"cell": {"a": 4.176, "c": 6.614}, "sites": [["Sc", "1a", 0, 0, 0], ["Cr", "1d", 0.5, 0.5, 0.5], ["Ir", "4i", 0, 0.5, 0.2663], ["Ga", "1b", 0, 0, 0.5], ["Ga", "1c", 0.5, 0.5, 0]], "relaxed_in": "r²SCAN", "starting_structure": "a calculated one from the Open Quantum Materials Database"}, "ground_state": {"method": "r²SCAN", "program": "dft", "energy_above_hull_meV_per_atom": 0, "magnetic_order": "antiferromagnetic"}, "notes_on_the_results": {"notes": ["It isn't an altermagnet, since a translation takes one spin's atoms to the other's, which makes the two spins' bands the same at every k-point. None of the orders that were searched is one."]}}